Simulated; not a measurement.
{"formula": "Ni9RuAl2", "space_group": "P4/mmm", "property": "orbital make-up of the electronic states", "method": {"name": "r²SCAN, with Löwdin's projections of the states", "program": "our DFT code", "known_error": "In our tests on 61 crystals, our DFT code and VASP agreed within 0.05 eV on a centre and 1 point on a share nine times in ten, but another choice of orbitals often changes a share by 10 to 60% of itself, and typically moves a centre by 0.1 eV, or by 0.3 for an early metal's d and 0.7 for a metal's p."}, "notes": ["Our DFT code projects the states on free atoms' orbitals, made orthogonal by Löwdin's method, and our own script averages over energy, so counts and shares are approximate.", "A shell's centre is the mean energy of the middle 80% of its filled states, over all its element's atoms, and its marks are the means around their 10% and 90% points. Its count includes its share of the bonds, so a formally empty shell has one too.", "Energies are from the Fermi level, and states are counted down to −12 eV, or −17 for Al 3p. A shell may have gaps between its marks, so its centre is a mean and needn't be a level. Weight in a distant band can pull a mark far out, and the centre too.", "Densities of states are of both spins, and are converged to about 5%, except beside narrow peaks and in dips. Those at the Fermi level are averaged over about 0.1 eV, so beside a steep edge they take in its tail.", "The rest of the states lies in shells that aren't named, such as most elements' outer s, or in no orbital, as between the atoms. Most metals' empty p shells aren't projected on, so their neighbours' counts and shares take in part of that weight.", "The remaining notes are on the crystal's structure and ground state.", "r²SCAN can give a metal moments that are too large, or that the real one lacks, and can choose the wrong order."], "caution": "The crystal's structure or ground state is in some doubt; see the notes after the results.", "structure": {"cell": {"a": 3.558, "c": 10.596}, "sites": [["Ni", "1a", 0, 0, 0], ["Ni", "2e", 0, 0.5, 0.5], ["Ni", "2g", 0, 0, 0.3347], ["Ni", "4i", 0, 0.5, 0.1691], ["Ru", "1c", 0.5, 0.5, 0], ["Al", "2h", 0.5, 0.5, 0.3369]], "relaxed_in": "r²SCAN", "starting_structure": "a calculated one, made by putting other elements into a structure from the Materials Project or the Crystallography Open Database and relaxing it with the learned potential PET-OMat"}, "values": {"filled_shells": {"Ni 3d": {"electrons_per_atom": 8.8, "centre_eV": -2.25, "lower_mark_eV": -4.2, "upper_mark_eV": -0.8}, "Ru 4d": {"electrons_per_atom": 7.3, "centre_eV": -3.39, "lower_mark_eV": -5.5, "upper_mark_eV": -0.7}, "Al 3p": {"electrons_per_atom": 2.5, "centre_eV": -4.39, "lower_mark_eV": -7.4, "upper_mark_eV": -1.6}}, "states_at_the_fermi_level_per_eV_per_atom": 0.72, "mean_states_per_eV_per_atom_in_ranges_from_the_fermi_level": {"−1.5 to 0 eV": 1.53, "−0.3 to 0 eV": 0.6, "0 to 0.3 eV": 0.76, "0 to 1.5 eV": 0.6}, "shares_at_the_fermi_level_percent": {"Ni 3d": 82, "Ru 4d": 7, "Al 3p": 4, "the rest": 8}, "states_at_the_fermi_level_per_eV_per_atom_of_its_element": {"Ni 3d": 0.78, "Ru 4d": 0.58, "Al 3p": 0.17}}, "ground_state": {"method": "r²SCAN", "program": "our DFT code", "energy_above_hull_meV_per_atom": 36, "magnetic_order": "ferromagnetic"}, "notes_on_the_results": {"notes": ["Within 1.5 eV of the Fermi level the density of states, per eV and atom and averaged over about 0.1 eV, is highest (2.56) at −1.10 eV. Within 1.5 eV of the Fermi level it is lowest (0.34) at the upper end of that range.", "The remaining notes are on the crystal's structure and ground state.", "The ground state leaves out spin–orbit coupling, which is strong on Ru, and can change or remove the moments, and with them the order and any gap."]}, "run_times": {"this_property": ["Our DFT code, r²SCAN single point with density of states (12 atoms, 400 k-points, 2,268-point k-mesh for the density of states, spin-polarised): 66 s on 16 vCPUs (AMD EPYC)."]}}